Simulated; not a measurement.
{"subject": "Diffusion of Ta along the coincidence interface of Cu(111) with Ta-terminated WC-type TaN(0001)", "series": ["Solutes and the host's own atoms diffusing along the coincidence interface of Cu(111) with Ta-terminated WC-type TaN(0001), in which the moving element changes", "Diffusion of Ta along interfaces of Cu (fcc), in which the liner or cap changes"], "method": "Plane-wave PAW r²SCAN, at a cutoff of 510 eV, with no spin–orbit coupling, zero-point energy, tunnelling or entropy. The periodic cell has 147 sites and one defect, 8.8 Å from its images. Its size is fixed, as are the atoms at its second interface, 14.7 Å away through the Cu and 11.0 Å on the other side. The perfect crystal's cell has 108 sites, and meshes that are about as dense. A learned potential proposed the defect's forms and the hops between them, some of several atoms at once, from 4.5 Å into the Cu, where heights are negative, to 1.0 Å beyond the interface. The guest wasn't tried on the sites of the TaN or inside that, where it may lie lower. An optimiser of ours then relaxed on r²SCAN's forces the forms that might be lowest, and the forms and saddles of the lowest routes, aiming at 0.03 eV/Å, on 6 k-points and with a Gaussian smearing of 0.25 eV. It passed by those of the host's hops that the potential, corrected by the case's DFT results, put about 0.3 eV or more under their route's top. Hops in which atoms pass from site to site in a ring round the cell were left out. Each relaxed hop was traced from end to end, in steps that move no atom by more than about 1 Å, so a short one may have no points but its ends and its top. No frequencies were calculated. Each energy is a single point on 33 k-points, with a search for lower electronic states, extrapolated from a smearing of 0.15 eV. There the program solves a few k-points and interpolates to the rest, and the search's trials take a coarser mesh. The other methods are such single points on r²SCAN's deciding structures, on 33 k-points, scaled to their own volume of Cu: PBEsol (480 eV, lengths × 0.9964) and RPBE (480 eV, lengths × 1.0269). Lengths, charges and moments are r²SCAN's. A route is a chain of hops that carries Ta on without end, at least partly along the named direction, and its migration barrier is its highest point over that defect's lowest form. A guest and its vacancy or extra atom travel together, within about half the cell's width, so routes on which they part are left out. Each activation energy counts from the lowest state in its own cell, so where the interface binds the mover it can have a higher one than the crystal and still carry more. An activation energy adds the cost of forming that defect from the lowest state of Ta in the same cell, with the host's atoms taken from or given to the perfect crystal.", "known_errors": "In random cases without a gap, a second search, twice as hard and on another potential, changed the easiest direction's value by 0.03 eV on average (2% of the mean value), and by over 0.1 eV in 4 of 32, and the other direction's by 0.02 eV on average (1% of the mean value), and by over 0.1 eV in 3 of 32. In tests, mostly of metals' grain boundaries, a new search in a cell of about twice the area changed the easiest direction's value by 0.15 eV on average (8% of the mean value), and by over 0.1 eV in 7 of 12, and the other direction's by 0.13 eV on average (6% of the mean value), and by over 0.1 eV in 3 of 11. One ordered boundary or interface at 0 K isn't a real one, which is more disordered and has many routes.", "lab_check": "This sort missed its lab check, of activation energies along wires' interfaces. Differences between liners or caps were off by 0.39 eV, or 128% of their measured size. Real liners and caps are often amorphous, and ours are crystals.", "clean_interface": {"method": "r²SCAN", "surface_cells_of_wire_and_partner": [4, 3], "angle_between_their_shortest_lattice_vectors_deg": 30.0, "wire_strain_percent": 0, "partner_principal_strains_percent": [-0.6, -0.6], "wire_thickness_A": 14.7, "partner_thickness_A": 11.0, "wire_atoms_in_a_full_layer": 12, "wire_atoms_added_at_the_interface": 0, "wires_outer_layers": [{"atoms": 12, "spacing_from_the_partners_first_layer_A": 2.31}], "pairs_across_the_interface": {"Cu-N": {"shortest_A": 3.84}, "Cu-Ta": {"shortest_A": 2.54, "within_3.62_A": {"pairs_per_nm2": 54.2, "mean_A": 2.9}}}, "work_of_separation_J_m2": 3.86, "work_of_parting_one_layer_within_the_wire_J_m2": 3.1, "found_by": "learned potentials' searches over translations and the number of the wire's atoms, with the lowest forms relaxed in r²SCAN. The orientation and termination were chosen, and the interface was kept sharp."}, "in_the_perfect_crystal": [{"defect": "Ta on a site", "searched": {"PET-MAD": {"starts": 5, "forms": 1}, "r²SCAN": {"forms": 1}}, "forms": [{"form": "A", "Ta": {"neighbours_A": {"Cu": [2.59, 2.59, 2.59, 2.59, 2.59, 2.59, 2.59, 2.59, 2.59, 2.59, 2.59, 2.59]}, "next_atom_beyond_those_A": 3.57, "Voronoi_volume_A3": 12.3, "from_the_nearest_Cu_site_A": 0.0, "Bader_charge_e": 1.17, "moment_muB": 0.0}, "over_the_lowest_form_eV": {"r²SCAN": 0.0}}], "lowest_form_over_the_lowest_state_of_Ta_here_eV": {"r²SCAN": 0.0, "PBEsol": 0.0, "RPBE": 0.0}}, {"defect": "Ta in place of Cu, with one Cu vacancy", "searched": {"PET-MAD": {"starts": 20, "forms": 6, "paths": 8}, "r²SCAN": {"forms": 6, "paths": 2}}, "forms": [{"form": "A", "Ta": {"neighbours_A": {"Cu": [2.59, 2.59, 2.59, 2.59, 2.59, 2.59, 2.59, 2.59, 2.6, 2.6, 2.6, 2.6]}, "next_atom_beyond_those_A": 3.57, "Voronoi_volume_A3": 12.3, "from_the_nearest_Cu_site_A": 0.01, "Bader_charge_e": 1.17, "moment_muB": 0.0}, "emptiest_Cu_site_before_it_was_emptied": {"neighbours_A": {"Cu": [2.53, 2.53, 2.53, 2.53, 2.53, 2.53, 2.53, 2.53, 2.53, 2.53, 2.53, 2.53]}, "next_atom_beyond_those_A": 3.58, "Voronoi_volume_A3": 11.4}, "nearest_atom_to_that_site_now_A": 2.48, "Ta_to_that_A": 6.68, "over_the_lowest_form_eV": {"r²SCAN": 0.0}}, {"form": "B", "Ta": {"neighbours_A": {"Cu": [2.55, 2.55, 2.55, 2.55, 2.58, 2.58, 2.64, 2.64, 2.64, 2.64, 2.67]}, "next_atom_beyond_those_A": 3.39, "Voronoi_volume_A3": 13.5, "from_the_nearest_Cu_site_A": 0.16, "Bader_charge_e": 1.19, "moment_muB": 0.0}, "emptiest_Cu_site_before_it_was_emptied": {"neighbours_A": {"Cu": [2.53, 2.53, 2.53, 2.53, 2.53, 2.53, 2.53, 2.53, 2.53, 2.53, 2.53, 2.53]}, "next_atom_beyond_those_A": 3.58, "Voronoi_volume_A3": 11.4}, "nearest_atom_to_that_site_now_A": 2.36, "Ta_to_that_A": 2.36, "over_the_lowest_form_eV": {"r²SCAN": 0.01}}, {"form": "C", "Ta": {"neighbours_A": {"Cu": [2.58, 2.58, 2.58, 2.58, 2.59, 2.59, 2.6, 2.6, 2.6, 2.6, 2.61, 2.62]}, "next_atom_beyond_those_A": 3.55, "Voronoi_volume_A3": 12.3, "from_the_nearest_Cu_site_A": 0.03, "Bader_charge_e": 1.18, "moment_muB": 0.0}, "emptiest_Cu_site_before_it_was_emptied": {"neighbours_A": {"Cu": [2.53, 2.53, 2.53, 2.53, 2.53, 2.53, 2.53, 2.53, 2.53, 2.53, 2.53, 2.53]}, "next_atom_beyond_those_A": 3.58, "Voronoi_volume_A3": 11.4}, "nearest_atom_to_that_site_now_A": 2.41, "Ta_to_that_A": 5.03, "over_the_lowest_form_eV": {"r²SCAN": 0.02}}, {"form": "D", "Ta": {"neighbours_A": {"Cu": [2.58, 2.58, 2.58, 2.59, 2.59, 2.59, 2.59, 2.59, 2.59, 2.59, 2.59, 2.59]}, "next_atom_beyond_those_A": 3.57, "Voronoi_volume_A3": 12.2, "from_the_nearest_Cu_site_A": 0.0, "Bader_charge_e": 1.17, "moment_muB": 0.0}, "emptiest_Cu_site_before_it_was_emptied": {"neighbours_A": {"Cu": [2.53, 2.53, 2.53, 2.53, 2.53, 2.53, 2.53, 2.53, 2.53, 2.53, 2.53, 2.53]}, "next_atom_beyond_those_A": 3.58, "Voronoi_volume_A3": 11.4}, "nearest_atom_to_that_site_now_A": 2.48, "Ta_to_that_A": 3.58, "over_the_lowest_form_eV": {"r²SCAN": 0.06}}], "lowest_form_over_the_lowest_state_of_Ta_here_eV": {"r²SCAN": 1.12, "PBEsol": 1.22, "RPBE": 0.97}, "main_hops": [{"hop": 1, "between_forms": ["B", "B"], "atoms_that_move_A": [["Ta", 2.2]], "Ta_at_the_top": {"neighbours_A": {"Cu": [2.45, 2.45, 2.45, 2.45, 2.75, 2.75, 2.75, 2.75]}, "next_atom_beyond_those_A": 3.27, "Voronoi_volume_A3": 15.1, "Bader_charge_e": 1.21, "moment_muB": 0.0}, "top_over_its_two_ends_eV": {"r²SCAN": [0.76, 0.76]}, "top_over_the_lowest_form_eV": {"r²SCAN": 0.77}}], "lowest_route_in_any_direction": {"hops_in_a_repeat": 5, "repeat_A": 2.53, "highest_hop": 1, "migration_barrier_eV": {"r²SCAN": 0.77, "PBEsol": 0.75, "RPBE": 0.79}}}, {"defect": "Ta as an interstitial, or on a site beside an interstitial Cu atom", "not_calculated": "The learned potential put this defect's forms, and any routes that it found, over 1 eV above another's."}], "at_the_interface": [{"defect": "Ta on a site", "searched": {"PET-MAD": {"starts": 20, "forms": 5}, "r²SCAN": {"forms": 2}}, "forms": [{"form": "A", "Ta": {"height_A": -1.18, "neighbours_A": {"Cu": [2.48, 2.55, 2.61, 2.62, 2.63, 2.63, 2.64, 2.66, 2.67], "Ta": [2.62]}, "next_atom_beyond_those_A": 3.14, "Voronoi_volume_A3": 13.6, "from_the_nearest_Cu_site_A": 0.09, "Bader_charge_e": 0.87, "moment_muB": 0.0}, "over_the_lowest_form_eV": {"r²SCAN": 0.0}}], "lowest_form_over_the_lowest_state_of_Ta_here_eV": {"r²SCAN": 0.0, "PBEsol": 0.0, "RPBE": 0.0}}, {"defect": "Ta in place of Cu, with one Cu vacancy", "searched": {"PET-MAD": {"starts": 96, "forms": 67, "paths": 131}, "r²SCAN": {"forms": 12, "paths": 7, "further_tops_looked_at": 8}}, "forms": [{"form": "A", "Ta": {"height_A": -1.17, "neighbours_A": {"Cu": [2.51, 2.61, 2.65, 2.65, 2.68, 2.71, 2.71, 2.74, 2.79], "Ta": [2.69, 2.96, 3.11]}, "next_atom_beyond_those_A": 3.29, "Voronoi_volume_A3": 14.4, "from_the_nearest_Cu_site_A": 0.3, "Bader_charge_e": 0.83, "moment_muB": 0.0}, "emptiest_Cu_site_before_it_was_emptied": {"height_A": -1.16, "neighbours_A": {"Cu": [2.36, 2.48, 2.54, 2.54, 2.54, 2.55, 2.55, 2.61, 2.7], "Ta": [2.54]}, "next_atom_beyond_those_A": 3.12, "Voronoi_volume_A3": 12.6}, "nearest_atom_to_that_site_now_A": 1.37, "Ta_to_that_A": 3.79, "host_atoms_well_off_their_sites": 1, "over_the_lowest_form_eV": {"r²SCAN": 0.0}}, {"form": "B", "Ta": {"height_A": -1.15, "neighbours_A": {"Cu": [2.5, 2.6, 2.6, 2.66, 2.75, 2.79, 2.87, 2.89, 3.07], "Ta": [2.72, 2.95, 2.99]}, "next_atom_beyond_those_A": 3.19, "Voronoi_volume_A3": 15.2, "from_the_nearest_Cu_site_A": 0.38, "Bader_charge_e": 0.8, "moment_muB": 0.0}, "emptiest_Cu_site_before_it_was_emptied": {"height_A": -1.12, "neighbours_A": {"Cu": [2.36, 2.36, 2.36, 2.57, 2.57, 2.57, 2.7, 2.7, 2.7], "Ta": [2.82, 2.82, 2.82]}, "next_atom_beyond_those_A": 3.6, "Voronoi_volume_A3": 12.3}, "nearest_atom_to_that_site_now_A": 1.63, "Ta_to_that_A": 1.98, "over_the_lowest_form_eV": {"r²SCAN": 0.04}}, {"form": "C", "Ta": {"height_A": -1.18, "neighbours_A": {"Cu": [2.49, 2.52, 2.61, 2.66, 2.69, 2.7, 2.7, 2.7, 2.75], "Ta": [2.59]}, "next_atom_beyond_those_A": 3.2, "Voronoi_volume_A3": 14.0, "from_the_nearest_Cu_site_A": 0.19, "Bader_charge_e": 0.88, "moment_muB": 0.0}, "emptiest_Cu_site_before_it_was_emptied": {"height_A": -1.16, "neighbours_A": {"Cu": [2.36, 2.48, 2.54, 2.54, 2.54, 2.55, 2.55, 2.61, 2.7], "Ta": [2.54]}, "next_atom_beyond_those_A": 3.12, "Voronoi_volume_A3": 12.6}, "nearest_atom_to_that_site_now_A": 1.61, "Ta_to_that_A": 4.92, "host_atoms_well_off_their_sites": 1, "over_the_lowest_form_eV": {"r²SCAN": 0.26}}, {"form": "D", "Ta": {"height_A": -1.15, "neighbours_A": {"Cu": [2.5, 2.54, 2.55, 2.59, 2.62, 2.62, 2.7, 2.71], "Ta": [2.66, 2.93]}, "next_atom_beyond_those_A": 3.25, "Voronoi_volume_A3": 14.5, "from_the_nearest_Cu_site_A": 0.37, "Bader_charge_e": 0.8, "moment_muB": -0.0}, "emptiest_Cu_site_before_it_was_emptied": {"height_A": -1.16, "neighbours_A": {"Cu": [2.36, 2.48, 2.54, 2.54, 2.54, 2.55, 2.55, 2.61, 2.7], "Ta": [2.54]}, "next_atom_beyond_those_A": 3.12, "Voronoi_volume_A3": 12.6}, "nearest_atom_to_that_site_now_A": 1.87, "Ta_to_that_A": 2.31, "over_the_lowest_form_eV": {"r²SCAN": 0.26}}, {"form": "E", "Ta": {"height_A": -1.19, "neighbours_A": {"Cu": [2.49, 2.51, 2.64, 2.64, 2.7, 2.82, 2.83, 2.83, 3.1], "Ta": [2.66, 2.91]}, "next_atom_beyond_those_A": 3.28, "Voronoi_volume_A3": 15.0, "from_the_nearest_Cu_site_A": 0.41, "Bader_charge_e": 0.78, "moment_muB": -0.0}, "emptiest_Cu_site_before_it_was_emptied": {"height_A": -1.12, "neighbours_A": {"Cu": [2.36, 2.36, 2.36, 2.57, 2.57, 2.57, 2.7, 2.7, 2.7], "Ta": [2.82, 2.82, 2.82]}, "next_atom_beyond_those_A": 3.6, "Voronoi_volume_A3": 12.3}, "nearest_atom_to_that_site_now_A": 1.29, "Ta_to_that_A": 3.98, "host_atoms_well_off_their_sites": 1, "over_the_lowest_form_eV": {"r²SCAN": 0.28}}, {"form": "F", "Ta": {"height_A": -1.16, "neighbours_A": {"Cu": [2.52, 2.56, 2.56, 2.57, 2.64, 2.64, 2.65, 2.69], "Ta": [2.66, 2.95]}, "next_atom_beyond_those_A": 3.27, "Voronoi_volume_A3": 14.6, "from_the_nearest_Cu_site_A": 0.34, "Bader_charge_e": 0.82, "moment_muB": 0.0}, "emptiest_Cu_site_before_it_was_emptied": {"height_A": -1.16, "neighbours_A": {"Cu": [2.36, 2.48, 2.54, 2.54, 2.54, 2.55, 2.55, 2.61, 2.7], "Ta": [2.54]}, "next_atom_beyond_those_A": 3.12, "Voronoi_volume_A3": 12.6}, "nearest_atom_to_that_site_now_A": 2.0, "Ta_to_that_A": 2.3, "over_the_lowest_form_eV": {"r²SCAN": 0.28}}], "lowest_form_over_the_lowest_state_of_Ta_here_eV": {"r²SCAN": 0.54, "PBEsol": 0.62, "RPBE": 0.53}, "main_hops": [{"hop": 1, "between_forms": ["F", "one that isn't listed"], "atoms_that_move_A": [["Ta", 1.82], ["Cu", 1.42], ["Cu", 0.95], ["Cu", 0.91]], "Ta_at_the_top": {"height_A": -1.15, "neighbours_A": {"Cu": [2.46, 2.55, 2.62, 2.65, 2.77, 2.91, 3.06], "Ta": [2.67, 2.91, 3.12]}, "next_atom_beyond_those_A": 3.17, "Voronoi_volume_A3": 16.1, "Bader_charge_e": 0.76, "moment_muB": -0.0}, "top_over_the_lowest_form_eV": {"r²SCAN": 0.73}}, {"hop": 2, "between_forms": ["F", "C"], "atoms_that_move_A": [["Cu", 2.52], ["Cu", 0.97]], "Cu_at_the_top": {"height_A": -1.1, "neighbours_A": {"Cu": [2.3, 2.34, 2.42, 2.66, 2.72], "Ta": [2.67, 2.68]}, "next_atom_beyond_those_A": 3.05, "Voronoi_volume_A3": 15.2, "Bader_charge_e": -0.2, "moment_muB": -0.0}, "top_over_its_two_ends_eV": {"r²SCAN": [0.46, 0.48]}, "top_over_the_lowest_form_eV": {"r²SCAN": 0.74}}, {"hop": 3, "between_forms": ["D", "E"], "atoms_that_move_A": [["Ta", 1.9], ["Cu", 1.49], ["Cu", 0.94]], "Ta_at_the_top": {"height_A": -1.12, "neighbours_A": {"Cu": [2.52, 2.54, 2.55, 2.64, 2.65, 2.8, 2.95, 3.13], "Ta": [2.69, 2.94, 2.99]}, "next_atom_beyond_those_A": 3.38, "Voronoi_volume_A3": 15.7, "Bader_charge_e": 0.71, "moment_muB": 0.0}, "top_over_its_two_ends_eV": {"r²SCAN": [0.48, 0.46]}, "top_over_the_lowest_form_eV": {"r²SCAN": 0.74}}], "lowest_route_along_[-101]": {"hops_in_a_repeat": 13, "repeat_A": {"[-101]": 2.53, "[1-21]": 4.38}, "highest_hop": 3, "migration_barrier_eV": {"r²SCAN": 0.74, "PBEsol": 0.74, "RPBE": 0.64}}, "lowest_route_along_[1-21]": {"hops_in_a_repeat": 13, "repeat_A": {"[-101]": 2.53, "[1-21]": 4.38}, "highest_hop": 3, "migration_barrier_eV": {"r²SCAN": 0.74, "PBEsol": 0.74, "RPBE": 0.64}}}, {"defect": "Ta as an interstitial, or on a site beside an interstitial Cu atom", "no_result": "No form of it was relaxed at the interface in an otherwise unchanged host."}], "result": {"in the perfect crystal": {"carried_in_r²SCAN_by": "Ta in place of Cu, with one Cu vacancy", "activation_energy_eV": {"r²SCAN": 1.89, "PBEsol": 1.97, "RPBE": 1.76}}, "along [-101]": {"carried_in_r²SCAN_by": "Ta in place of Cu, with one Cu vacancy", "activation_energy_eV": {"r²SCAN": 1.28, "PBEsol": 1.36, "RPBE": 1.17}}, "along [1-21]": {"carried_in_r²SCAN_by": "Ta in place of Cu, with one Cu vacancy", "activation_energy_eV": {"r²SCAN": 1.28, "PBEsol": 1.36, "RPBE": 1.17}}, "segregation_energy_eV_negative_if_bound": {"r²SCAN": -0.66, "PBEsol": -0.55, "RPBE": -0.7}, "easiest_top_over_the_lowest_state_in_the_perfect_crystal_eV": {"r²SCAN": 0.62, "PBEsol": 0.8, "RPBE": 0.47}, "easiest_direction_less_the_perfect_crystal_eV": {"r²SCAN": -0.6, "PBEsol": -0.61, "RPBE": -0.59}, "agreement": "The methods agree on the sign. In r²SCAN, PBEsol and RPBE the activation energy is lower along the interface. They span 0.02 eV, or 3% of the largest.", "with_the_segregation_energy_counted": {"about": "That difference plus the segregation energy is the change in the activation energy of the flux of Ta, while it's dilute and in equilibrium with the perfect crystal. A strongly bound one soon fills its sites, and then gains less.", "easiest_direction_less_the_perfect_crystal_eV": {"r²SCAN": -1.26, "PBEsol": -1.17, "RPBE": -1.29}, "agreement": "The methods agree on the sign. In r²SCAN, PBEsol and RPBE that flux has a lower activation energy along the interface. They span 0.12 eV, or 9% of the largest."}, "log10_rates": {"about": "The common logarithm of (kT/h) exp(−E/kT), per second, with that activation energy as E. The prefactor is assumed, and entropies and correlation are left out, so it may be off by a few powers of ten.", "at_100_C": {"easiest direction": {"r²SCAN": -4.4, "PBEsol": -5.5, "RPBE": -2.9, "spread": 2.6}, "perfect crystal": {"r²SCAN": -12.6, "PBEsol": -13.7, "RPBE": -10.9, "spread": 2.8}}, "at_400_C": {"easiest direction": {"r²SCAN": 3.6, "PBEsol": 3.0, "RPBE": 4.4, "spread": 1.4}, "perfect crystal": {"r²SCAN": -1.0, "PBEsol": -1.6, "RPBE": -0.0, "spread": 1.6}}}}, "structures": {"of": "Ta in place of Cu, with one Cu vacancy, at the interface, relaxed in r²SCAN", "cell_A": [[7.5849, 4.3791, 0.0], [-7.5849, 4.3791, 0.0], [0.0, 0.0, 25.7241]], "interface_at_z_A": 12.86, "symbols": "N N N Ta Ta Ta N N N Ta Ta Ta N N N Ta Ta Ta Cu Cu Cu Cu Cu Cu Cu Cu Cu Cu Cu Cu Ta Ta Ta N N N Ta Ta Ta N N N Ta Ta Ta Ta Ta Ta N N N Ta Ta Ta N N N Ta Ta Ta Ta Ta Ta N N N Ta Ta Ta N N N Ta Ta Ta Cu Cu Cu Cu Cu Cu Cu Cu Cu Cu Cu Cu Cu Cu Cu Cu Cu Cu Cu Cu Cu Cu Cu Cu Cu Cu Cu Cu Cu Cu Cu Cu Cu Cu Cu Cu Cu Cu Cu Cu Cu Cu Cu Cu Cu Cu Cu Cu Cu Cu Cu Cu Cu Cu Cu Cu Cu Cu Cu Cu Cu Cu Cu Cu Cu Cu Cu Cu Cu Cu Ta", "lowest_form_A": [[2.48, 4.38, 21.23], [2.49, 1.46, 21.23], [-0.05, 2.93, 21.23], [1.62, 0.02, 22.7], [4.19, 1.46, 22.7], [1.63, 2.9, 22.7], [-0.05, 8.76, 21.23], [-0.04, 5.84, 21.23], [-2.58, 7.31, 21.23], [-0.9, 4.4, 22.7], [1.66, 5.84, 22.7], [-0.9, 7.28, 22.7], [5.01, 8.76, 21.23], [5.01, 5.84, 21.23], [2.48, 7.31, 21.23], [4.15, 4.4, 22.7], [6.72, 5.84, 22.7], [4.15, 7.28, 22.7], [0.8, 1.46, 24.98], [-0.38, 3.5, 25.01], [2.15, 3.8, 25.01], [3.15, 1.46, 25.01], [-1.73, 5.84, 24.98], [-2.91, 7.88, 25.01], [-0.38, 8.18, 25.01], [0.62, 5.84, 25.01], [3.32, 5.84, 24.98], [2.14, 7.88, 25.01], [4.68, 8.18, 25.01], [5.68, 5.84, 25.01], [1.61, 0.01, 13.99], [4.18, 1.48, 14.01], [1.58, 2.9, 14.04], [2.46, 4.37, 15.5], [2.48, 1.45, 15.49], [-0.09, 2.92, 15.47], [1.62, 0.0, 16.9], [4.15, 1.46, 16.91], [1.62, 2.92, 16.91], [5.0, 0.0, 18.36], [2.47, 1.46, 18.36], [-0.06, 2.92, 18.35], [1.63, 0.0, 19.8], [4.16, 1.46, 19.81], [1.63, 2.92, 19.8], [-0.91, 4.39, 14.02], [1.66, 5.83, 14.01], [-0.91, 7.28, 14.03], [-0.07, 8.76, 15.45], [-0.05, 5.84, 15.49], [-2.59, 7.3, 15.5], [-0.9, 4.38, 16.91], [1.62, 5.84, 16.91], [-0.9, 7.3, 16.91], [2.47, 4.38, 18.36], [-0.06, 5.84, 18.36], [-2.58, 7.3, 18.36], [-0.89, 4.38, 19.8], [1.63, 5.84, 19.81], [-0.89, 7.3, 19.8], [4.13, 4.37, 14.07], [6.65, 5.83, 13.91], [4.13, 7.3, 14.04], [4.99, 8.76, 15.48], [5.0, 5.84, 15.48], [2.46, 7.31, 15.49], [4.15, 4.38, 16.92], [6.68, 5.84, 16.89], [4.15, 7.3, 16.91], [7.53, 4.38, 18.35], [5.0, 5.84, 18.36], [2.47, 7.3, 18.36], [4.16, 4.38, 19.81], [6.69, 5.84, 19.8], [4.16, 7.3, 19.8], [2.08, 0.7, 1.37], [0.88, 2.92, 1.36], [3.36, 2.93, 1.36], [4.62, 0.77, 1.37], [3.4, 0.01, 3.44], [2.13, 2.19, 3.43], [-0.39, 2.21, 3.43], [0.86, 0.01, 3.44], [0.9, 1.47, 5.51], [-0.36, 3.68, 5.49], [2.16, 3.66, 5.48], [3.43, 1.47, 5.5], [2.2, 0.73, 7.56], [0.93, 2.94, 7.53], [3.46, 2.94, 7.55], [4.72, 0.75, 7.59], [3.48, -0.05, 9.64], [2.2, 2.22, 9.58], [-0.29, 2.19, 9.63], [1.02, 0.01, 9.67], [3.3, 1.3, 11.65], [0.98, 1.51, 11.74], [-0.26, 3.51, 11.71], [-0.45, 5.08, 1.37], [-1.65, 7.3, 1.36], [0.83, 7.31, 1.36], [2.09, 5.15, 1.37], [0.87, 4.39, 3.42], [-0.4, 6.57, 3.44], [-2.92, 6.59, 3.43], [-1.67, 4.39, 3.44], [-1.64, 5.86, 5.5], [-2.89, 8.05, 5.5], [-0.36, 8.04, 5.52], [0.9, 5.86, 5.5], [-0.35, 5.16, 7.54], [-1.62, 7.33, 7.59], [0.94, 7.31, 7.6], [2.2, 5.12, 7.55], [0.91, 4.4, 9.58], [-0.37, 6.65, 9.64], [-2.89, 6.58, 9.68], [-1.55, 4.42, 9.63], [-0.08, 8.17, 11.77], [0.68, 5.84, 11.68], [-1.64, 5.82, 11.74], [-2.54, 7.91, 11.81], [4.61, 5.08, 1.37], [3.4, 7.3, 1.36], [5.89, 7.3, 1.36], [7.14, 5.15, 1.37], [5.93, 4.39, 3.43], [4.67, 6.57, 3.44], [2.14, 6.59, 3.43], [3.39, 4.39, 3.43], [3.44, 5.85, 5.5], [2.16, 8.04, 5.5], [4.69, 8.04, 5.51], [5.98, 5.86, 5.49], [4.77, 5.15, 7.54], [3.46, 7.3, 7.57], [6.01, 7.34, 7.56], [7.27, 5.11, 7.6], [6.05, 4.45, 9.74], [4.8, 6.64, 9.62], [2.23, 6.5, 9.69], [3.61, 4.45, 9.55], [4.89, 8.13, 11.75], [4.32, 5.8, 11.82], [2.47, 7.57, 11.84], [2.42, 3.9, 11.7]], "top_of_the_easiest_route_A": [[2.48, 4.38, 21.23], [2.49, 1.46, 21.23], [-0.05, 2.93, 21.23], [1.62, 0.02, 22.7], [4.19, 1.46, 22.7], [1.63, 2.9, 22.7], [-0.05, 8.76, 21.23], [-0.04, 5.84, 21.23], [-2.58, 7.31, 21.23], [-0.9, 4.4, 22.7], [1.66, 5.84, 22.7], [-0.9, 7.28, 22.7], [5.01, 8.76, 21.23], [5.01, 5.84, 21.23], [2.48, 7.31, 21.23], [4.15, 4.4, 22.7], [6.72, 5.84, 22.7], [4.15, 7.28, 22.7], [0.8, 1.46, 24.98], [-0.38, 3.5, 25.01], [2.15, 3.8, 25.01], [3.15, 1.46, 25.01], [-1.73, 5.84, 24.98], [-2.91, 7.88, 25.01], [-0.38, 8.18, 25.01], [0.62, 5.84, 25.01], [3.32, 5.84, 24.98], [2.14, 7.88, 25.01], [4.68, 8.18, 25.01], [5.68, 5.84, 25.01], [1.62, 0.01, 14.03], [4.15, 1.46, 13.97], [1.58, 2.92, 14.07], [2.46, 4.38, 15.49], [2.47, 1.46, 15.48], [-0.09, 2.92, 15.5], [1.63, 0.0, 16.91], [4.15, 1.46, 16.9], [1.62, 2.92, 16.92], [5.0, 0.0, 18.35], [2.48, 1.46, 18.36], [-0.06, 2.92, 18.36], [1.64, 0.0, 19.81], [4.16, 1.46, 19.8], [1.63, 2.92, 19.81], [-0.93, 4.4, 14.0], [1.66, 5.85, 14.0], [-0.9, 7.29, 14.04], [-0.06, 8.75, 15.49], [-0.06, 5.84, 15.48], [-2.6, 7.3, 15.48], [-0.9, 4.38, 16.9], [1.62, 5.84, 16.91], [-0.9, 7.3, 16.91], [2.47, 4.38, 18.36], [-0.06, 5.84, 18.36], [-2.58, 7.3, 18.36], [-0.9, 4.38, 19.8], [1.63, 5.84, 19.81], [-0.89, 7.3, 19.81], [4.14, 4.4, 14.05], [6.72, 5.83, 14.0], [4.16, 7.28, 14.01], [4.99, 8.75, 15.46], [5.01, 5.84, 15.49], [2.47, 7.3, 15.48], [4.16, 4.38, 16.92], [6.68, 5.84, 16.91], [4.16, 7.3, 16.91], [7.53, 4.38, 18.36], [5.0, 5.84, 18.36], [2.47, 7.3, 18.36], [4.16, 4.38, 19.81], [6.69, 5.84, 19.81], [4.16, 7.3, 19.8], [2.07, 0.71, 1.37], [0.87, 2.93, 1.36], [3.36, 2.93, 1.36], [4.61, 0.78, 1.37], [3.38, 0.02, 3.43], [2.13, 2.2, 3.42], [-0.4, 2.22, 3.42], [0.85, 0.02, 3.42], [0.89, 1.48, 5.47], [-0.38, 3.68, 5.5], [2.15, 3.67, 5.48], [3.43, 1.48, 5.49], [2.19, 0.73, 7.5], [0.9, 2.95, 7.52], [3.45, 2.95, 7.55], [4.72, 0.77, 7.64], [3.46, 0.07, 9.7], [2.15, 2.15, 9.49], [-0.32, 2.21, 9.65], [0.98, 0.0, 9.6], [1.03, 1.35, 11.72], [0.01, 3.48, 11.79], [-0.46, 5.09, 1.37], [-1.66, 7.3, 1.36], [0.83, 7.31, 1.36], [2.08, 5.16, 1.36], [0.86, 4.4, 3.43], [-0.41, 6.58, 3.44], [-2.93, 6.6, 3.44], [-1.68, 4.4, 3.45], [-1.65, 5.86, 5.53], [-2.9, 8.06, 5.5], [-0.38, 8.05, 5.49], [0.88, 5.86, 5.5], [-0.35, 5.14, 7.6], [-1.62, 7.35, 7.57], [0.9, 7.32, 7.56], [2.18, 5.14, 7.55], [1.01, 4.35, 9.63], [-0.36, 6.63, 9.62], [-2.88, 6.63, 9.73], [-1.53, 4.42, 9.74], [0.04, 8.01, 11.74], [0.82, 5.72, 11.63], [-1.57, 6.05, 11.76], [-2.3, 8.32, 11.8], [4.6, 5.09, 1.37], [3.39, 7.3, 1.36], [5.88, 7.31, 1.36], [7.14, 5.16, 1.36], [5.91, 4.4, 3.43], [4.65, 6.59, 3.43], [2.12, 6.59, 3.43], [3.38, 4.4, 3.43], [3.41, 5.87, 5.49], [2.14, 8.04, 5.48], [4.67, 8.06, 5.52], [5.95, 5.88, 5.48], [4.73, 5.17, 7.54], [3.42, 7.34, 7.57], [5.97, 7.34, 7.59], [7.25, 5.15, 7.55], [6.05, 4.48, 9.62], [4.66, 6.67, 9.61], [2.18, 6.57, 9.64], [3.53, 4.42, 9.57], [4.75, 8.51, 11.81], [5.73, 6.3, 11.7], [3.38, 5.65, 11.72], [2.45, 7.85, 11.77], [2.93, 3.04, 11.74]]}, "run_times": ["search for forms and paths on the learned potential PET-MAD, 18 runs (107 to 148 atoms): 2 to 4,444 s each on 8 vCPUs (AMD EPYC, Intel Xeon).", "search for forms and paths on the learned potential PET-MAD, 3 runs (146 to 148 atoms): 3 to 1,416 s each on 16 vCPUs (AMD EPYC, Intel Xeon).", "force constants on the learned potential PET-MAD, from which DFT's optimiser starts, 19 runs (146 to 148 atoms): 45 to 162 s each on 8 vCPUs (AMD EPYC, Intel Xeon).", "r²SCAN relaxations of forms, paths and saddles in the DFT code, 24 runs (146 to 148 atoms): 19 to 431 s each on one H100.", "r²SCAN single point, with a search for lower electronic states, in the DFT code, 12 runs (108 to 147 atoms): 28 to 68 s each on one H100.", "PBEsol stresses of the perfect crystal, for its lattice, in the DFT code (1 atoms): 4 s on 16 vCPUs (AMD EPYC).", "PBEsol single point, with a search for lower electronic states, in the DFT code, 7 runs (108 to 147 atoms): 23 to 49 s each on one H100.", "RPBE stresses of the perfect crystal, for its lattice, in the DFT code (1 atoms): 5 s on 16 vCPUs (AMD EPYC).", "RPBE single point, with a search for lower electronic states, in the DFT code, 7 runs (108 to 147 atoms): 26 to 43 s each on one H100.", "r²SCAN single point, with a search for lower electronic states, in the DFT code (147 atoms): 59 s on one H200.", "PBEsol single point, with a search for lower electronic states, in the DFT code (147 atoms): 34 s on one H200.", "RPBE single point, with a search for lower electronic states, in the DFT code (147 atoms): 35 s on one H200.", "r²SCAN relaxations of forms, paths and saddles in the DFT code, 8 runs (107 to 108 atoms): 246 to 1,042 s each on 16 vCPUs (AMD EPYC, AMD EPYC 9755, Intel Xeon 6975P-C, Intel Xeon Platinum 8488C).", "r²SCAN single point, with a search for lower electronic states, in the DFT code, 5 runs (107 atoms): 434 to 707 s each on 16 vCPUs (AMD EPYC, Intel Xeon, Intel Xeon 6975P-C).", "PBEsol single point, with a search for lower electronic states, in the DFT code, 3 runs (107 atoms): 462 to 711 s each on 16 vCPUs (AMD EPYC 9755, Intel Xeon 6975P-C, Intel Xeon Platinum 8488C).", "RPBE single point, with a search for lower electronic states, in the DFT code, 3 runs (107 atoms): 491 to 637 s each on 16 vCPUs (AMD EPYC 9755, Intel Xeon 6975P-C)."]}